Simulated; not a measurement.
{"formula": "Y2CoIr", "space_group": "Fm-3m", "property": "magnetic ground state among collinear orders", "method": {"name": "r²SCAN", "program": "dft", "known_error": "On metals of V to Ni other than oxides and halides in our tests, it told rightly whether a magnet has a net moment or is an antiferromagnet in 82 of 96, made strong magnets' net moments 14% too large on average, and gave moments to 13 of 22 that have no magnetic order. Its competing phases and elements may have used any of our builds. Put on one zero, their energies agreed within 0.13 meV per atom in nine of ten, but about one magnetic run in fifty ended in another state."}, "notes": ["The moments are spins alone, and a site's is that within a sphere whose radius is about 0.4 of its atom's shortest bond.", "The values with spin–orbit coupling rest on a further run, with no atom moved and the spins started along c. All the others leave it out.", "r²SCAN puts the magnetic metals Cr, Fe and Co too low in energy beside many of their compounds, so one that has been made can seem unstable, most of all where that element is among its competing phases.", "Plain r²SCAN's moments in the antiferromagnetic metals that we tested were about right where the measured ones are large, but 1 to 2 μB too high where those are about 2 μB or less. Plain r²SCAN also gives moments, small or large, to many metals that have no magnetic order."], "caution": "Some of these results are doubtful; see the notes after them.", "values": {"magnetic_order": "antiferromagnetic", "kind_of_order_is_decided_in_this_method": true, "net_moment_μB_per_formula_unit": 0.0, "site_moments_μB": {"Co": [1.53, -1.53], "Ir": [0.12, -0.12]}, "with_spin_orbit": {"sizes_of_spin_moments_μB": {"Co": 1.53}}, "without_it_on_the_same_k_points": {"sizes_of_spin_moments_μB": {"Co": 1.53}}, "list_of_orders": [{"order": "the ground state's order (spins opposed in 2/3 of the Co–Co pairs at 4.82 Å and none at 6.82 Å)", "energy_meV_per_magnetic_atom": -56}, {"order": "spins opposed in 2/3 of the Co–Co pairs at 4.82 Å and 1/3 at 6.82 Å", "energy_meV_per_magnetic_atom": -7.4}, {"order": "parallel spins", "energy_meV_per_magnetic_atom": 0}, {"order": "spins opposed in half of the Co–Co pairs at 4.82 Å and all at 6.82 Å", "energy_meV_per_magnetic_atom": 138}]}, "structure": {"cell": {"a": 6.813}, "sites": [["Y", "8c", 0.25, 0.25, 0.25], ["Co", "4a", 0, 0, 0], ["Ir", "4b", 0.5, 0.5, 0.5]], "relaxed_in": "r²SCAN", "starting_structure": "a calculated one from the Alexandria database"}, "ground_state": {"method": "r²SCAN", "program": "dft", "energy_above_hull_meV_per_atom": 54}, "notes_on_the_results": {"notes": ["By their coarse meshes of k-points, the list's energies can be several meV off.", "Spins are opposed in 2/3 of the Co–Co pairs at 4.82 Å. The spins form alternating (100) layers, 3.4 Å apart.", "This is the lowest state found from five collinear starts. The list's distances and energies, per Co, are from rougher runs with fewer k-points, on the structure relaxed from parallel spins. With the two compared states relaxed and with the full k-points, this state lies 59 meV per Co below parallel spins. The list leaves out the state without moments, which lies at +462.", "In its magnetic order, a distortion strains the crystal by up to 0.2%, which is averaged out in the structure that is given."]}}